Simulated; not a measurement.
{"formula": "AgCr(PO4)2", "space_group": "P-1", "property": "orbital make-up of the electronic states", "method": {"name": "r²SCAN+U (U = 1 eV on Cr), with Löwdin's projections of the states", "program": "our DFT code", "known_error": "In our tests on eleven compounds of Cr to Ni, VASP's U, which acts on other orbitals than our DFT code's, gave the d states 1 to 9 points more of the valence edge, in one made the lowest empty state another band's, and moved the d states' centre up by up to 0.4 eV and the anion's p down by up to 0.6 in the five where those were compared, while another choice of orbitals often changes a share by 10 to 60% of itself."}, "notes": ["Our DFT code projects the states on free atoms' orbitals, made orthogonal by Löwdin's method, and our own script averages over energy, so counts and shares are approximate.", "A shell's centre is the mean energy of the middle 80% of its filled states, over all its element's atoms, and its marks are the means around their 10% and 90% points. Its count includes its share of the bonds, so a formally empty shell has one too.", "What a shell has below the lowest energy that is counted, as in the 2s bands of N, O and F, is left out, so its count can be short.", "Energies are from the Fermi level, and states are counted down to −12 eV. A shell may have gaps between its marks, so its centre is a mean and needn't be a level. Weight in a distant band can pull a mark far out, and the centre too.", "The U lowers the filled states of the shell that it acts on and raises the empty ones, so these figures depend on its size.", "Densities of states are of both spins, and are converged to about 5%, except beside narrow peaks and in dips. Those at the Fermi level are averaged over about 0.1 eV, so beside a steep edge they take in its tail.", "The rest of the states lies in shells that aren't named, such as most elements' outer s, or in no orbital, as between the atoms. Most metals' empty p shells aren't projected on, so their neighbours' counts and shares take in part of that weight.", "The remaining notes are on the crystal's structure and ground state.", "r²SCAN+U can choose the wrong magnetic order, or give one to a crystal that really has none.", "With a U, an order of the d orbitals can distort a crystal far more than it really does."], "caution": "The crystal's structure or ground state is in some doubt; see the notes after the results.", "structure": {"cell": {"a": 4.661, "b": 4.883, "c": 7.49, "alpha": 93.66, "beta": 98.76, "gamma": 118.18}, "sites": [["Ag", "1a", 0, 0, 0], ["Cr", "1b", 0, 0, 0.5], ["P", "2i", 0.217, 0.5823, 0.288], ["O", "2i", 0.0341, 0.7089, 0.6439], ["O", "2i", 0.0795, 0.8175, 0.2777], ["O", "2i", 0.27, 0.4856, 0.1049], ["O", "2i", 0.4516, 0.2506, 0.5703]], "relaxed_in": "r²SCAN+U (U = 1 eV on Cr)", "starting_structure": "a calculated one from the Alexandria database"}, "values": {"filled_shells": {"Ag 4d": {"electrons_per_atom": 9.5, "centre_eV": -2.65, "lower_mark_eV": -4.6, "upper_mark_eV": -1.2}, "Cr 3d": {"electrons_per_atom": 3.9, "centre_eV": -3.43, "lower_mark_eV": -7.1, "upper_mark_eV": -0.5}, "P 3p": {"electrons_per_atom": 1.0, "centre_eV": -5.62, "lower_mark_eV": -7.0, "upper_mark_eV": -2.4}, "O 2p": {"electrons_per_atom": 4.9, "centre_eV": -3.49, "lower_mark_eV": -7.1, "upper_mark_eV": -1.0}}, "states_at_the_fermi_level_per_eV_per_atom": 0.046, "mean_states_per_eV_per_atom_in_ranges_from_the_fermi_level": {"−1.5 to 0 eV": 0.6, "−0.3 to 0 eV": 0.3, "0 to 0.3 eV": 0.065, "0 to 1.5 eV": 0.11}, "shares_at_the_fermi_level_percent": {"O 2p": 54, "Cr 3d": 30, "Ag 4d": 12, "P 3p": 1, "the rest": 4}, "states_at_the_fermi_level_per_eV_per_atom_of_its_element": {"Ag 4d": 0.065, "Cr 3d": 0.16, "P 3p": 0.002, "O 2p": 0.037}}, "ground_state": {"method": "r²SCAN+U", "program": "our DFT code", "energy_above_hull_meV_per_atom": 78, "magnetic_order": "ferrimagnetic"}, "notes_on_the_results": {"notes": ["Within 1.5 eV of the Fermi level the density of states, per eV and atom and averaged over about 0.1 eV, is highest (1.05) at −1.40 eV. Within 1.5 eV of the Fermi level it is lowest (0.000) at the upper end of that range.", "The remaining notes are on the crystal's structure and ground state.", "The crystal's relaxation moved far from the starting structure.", "The crystal's relaxation began in space group R-3 with 12 atoms in the primitive cell, and didn't keep that symmetry.", "The electrons with a U may settle in several states, and this is the lowest that a search found in this cell.", "The crystal comes out as a metal with its U, which suits insulators: a U favours moments, and an order of charges or orbitals that would open a gap can be missed."]}, "run_times": {"this_property": ["Our DFT code, r²SCAN+U single point with density of states (12 atoms, 360 k-points, 2,304-point k-mesh for the density of states, spin-polarised): 2.2 min on 16 vCPUs (AMD EPYC)."]}}